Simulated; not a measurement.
{"formula": "ZrTe2", "space_group": "C2/m", "property": "orbital make-up of the electronic states", "method": {"name": "r²SCAN+rVV10, with Löwdin's projections of the states", "program": "our DFT code", "known_error": "In our tests on 61 crystals, our DFT code and VASP agreed within 0.05 eV on a centre and 1 point on a share nine times in ten, but another choice of orbitals often changes a share by 10 to 60% of itself, and typically moves a centre by 0.1 eV, or by 0.3 for an early metal's d and 0.7 for a metal's p."}, "notes": ["Our DFT code projects the states on free atoms' orbitals, made orthogonal by Löwdin's method, and our own script averages over energy, so counts and shares are approximate.", "A shell's centre is the mean energy of the middle 80% of its filled states, over all its element's atoms, and its marks are the means around their 10% and 90% points. Its count includes its share of the bonds, so a formally empty shell has one too.", "Energies are from the Fermi level, and states are counted down to −17 eV. A shell may have gaps between its marks, so its centre is a mean and needn't be a level. Weight in a distant band can pull a mark far out, and the centre too.", "Densities of states are of both spins, and are converged to about 5%, except beside narrow peaks and in dips. Those at the Fermi level are averaged over about 0.1 eV, so beside a steep edge they take in its tail.", "The rest of the states lies in shells that aren't named, such as most elements' outer s, or in no orbital, as between the atoms. Most metals' empty p shells aren't projected on, so their neighbours' counts and shares take in part of that weight.", "These states are calculated without spin–orbit coupling, which would split Te 5p."], "caution": "The crystal's structure or ground state is in some doubt; see the notes after the results.", "values": {"filled_shells": {"Zr 4d": {"electrons_per_atom": 2.9, "centre_eV": null, "lower_mark_eV": null, "upper_mark_eV": -1.1}, "Te 5s": {"electrons_per_atom": 1.8, "centre_eV": -11.19, "lower_mark_eV": -11.8, "upper_mark_eV": -9.6}, "Te 5p": {"electrons_per_atom": 4.4, "centre_eV": -2.78, "lower_mark_eV": -4.4, "upper_mark_eV": -1.1}}, "states_at_the_fermi_level_per_eV_per_atom": 0.081, "mean_states_per_eV_per_atom_in_ranges_from_the_fermi_level": {"−1.5 to 0 eV": 0.48, "−0.3 to 0 eV": 0.056, "0 to 0.3 eV": 0.33, "0 to 1.5 eV": 0.7}, "shares_at_the_fermi_level_percent": {"Zr 4d": 68, "Te 5p": 26, "Te 5s": 1, "the rest": 5}, "states_at_the_fermi_level_per_eV_per_atom_of_its_element": {"Zr 4d": 0.16, "Te 5s": 0.001, "Te 5p": 0.031}}, "structure": {"cell": {"a": 21.436, "b": 3.998, "c": 6.527, "beta": 90.92}, "sites": [["Zr", "2a", 0, 0, 0], ["Zr", "4i", 0.3291, 0, 0.4885], ["Te", "4i", 0.1145, 0, 0.7623], ["Te", "4i", 0.218, 0, 0.2342], ["Te", "4i", 0.4465, 0, 0.7371]], "relaxed_in": "r²SCAN+rVV10", "starting_structure": "a calculated one from the Open Quantum Materials Database"}, "ground_state": {"method": "r²SCAN+rVV10", "program": "our DFT code", "energy_above_hull_meV_per_atom": 80, "magnetic_order": "none"}, "notes_on_the_results": {"notes": ["Part of Zr 4d lies far down, among the s bands, which pull its lower mark down to −7.5 eV, and can pull its centre too, which comes out at −2.89 eV, so neither is given as a value.", "Within 1.5 eV of the Fermi level the density of states, per eV and atom and averaged over about 0.1 eV, is highest (0.98) at +1.25 eV. Within 1.5 eV of the Fermi level it is lowest (0.048) at −0.10 eV.", "The remaining notes are on the crystal's structure and ground state.", "The crystal lies 80 meV per atom above another structure of this formula, one from the Materials Project in space group P-3m1.", "The ground state's bands, in r²SCAN+rVV10, touch or overlap only slightly, and that functional can close a real gap.", "Spin–orbit coupling takes the ground state's density of states at the Fermi level from 0.08 to 0.15 per eV per atom."]}, "run_times": {"this_property": ["Our DFT code, r²SCAN+rVV10 single point with density of states (9 atoms, 486 k-points, 2,890-point k-mesh for the density of states): 2.5 min on 16 vCPUs (Intel Xeon)."]}}